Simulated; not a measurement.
{"subject": "Diffusion of one Ru adatom on Cu(111) with Zr in a quarter of its top layer", "series": ["Adatoms on Cu(111) with Zr in a quarter of its top layer, in which the adatom changes", "Ru adatoms on Cu(111), with a solute in a quarter of its top layer, in which the solute changes"], "substrate": "The cell has Cu₆₀Zr₄ and one adatom, in 10.07 × 10.07 Å at 60°, and is 21.7 Å high. It was cut from the fcc crystal (a = 3.561 Å in r²SCAN+rVV10), with close-packed rows along x, and its lowest 32 atoms are held. The added element's arrangement is a chosen model, p(2×2), and wasn't compared with others, such as mixed, clustered or misfitted ones. The clean slab was relaxed in each semilocal method, also from one random shake, which found nothing lower by over 0.02 eV. No other reconstruction was tried, whatever the real face does.", "method": {"r²SCAN+rVV10": "Plane-wave PAW in the DFT code, with a cutoff of 450 eV (the middle of a smooth one), 3 × 3 k-points centred on Γ, Gaussian smearing of 0.15 eV extrapolated to zero, and a dipole correction. Spin is collinear, with a free moment. Each site and saddle is converged to 0.03 eV/Å on DFT's own forces, and each saddle's DFT curvature along its path is negative or nearly zero, unless a doubt says otherwise. Forces had an SCF tolerance of 1e-6 eV an atom, which is looser than the default. Each energy had the default, and the program's search for lower electronic states.", "PBEsol": "Converged in the same way at its own lattice constant (+0.1%), with a cutoff of 420 eV. Its points began at r²SCAN+rVV10's, and it had no search of its own for other sites or paths.", "RPBE": "Converged in the same way at its own lattice constant (+3.2%), with a cutoff of 420 eV. It had a search of its own, from r²SCAN+rVV10's paths.", "search": "The learned potential PET-MAD-S v1.6.0, corrected to this case's 38 r²SCAN+rVV10 points, proposed the structures. From 10 unlike places it found 2 sites and traced 2 paths between sites, and 6 exchanges with one surface atom, of which DFT followed the lowest if it came within about 0.6 eV of the hops. Every energy here is DFT's, but which sites a saddle joins, and the stability of each point in other directions, rest on that corrected potential.", "left_out": "The energies have no zero-point or thermal part, and no spin–orbit coupling. The cell is neutral, and the surface has no defects but those named."}, "known_errors": ["No measurement on a strained, capped, alloyed or partly covered metal was compared. Against 87 measured barriers on flat faces, mostly of metals, r²SCAN+rVV10's median error is 26% (0.08 eV), more often too high than too low, which misses our mark of 20%. Between cases that share an adatom or a substrate and differ by over 0.1 eV, it has the right order in 169 of 186 pairs, with a mean error of 47% of the mean difference. The measurements have errors too, and those of different laboratories sometimes differ severalfold. On the 67 that all three have, the median errors are 25% in r²SCAN+rVV10, 26% in PBEsol and 19% in RPBE.", "Against 26 measured adsorption energies of metal atoms, nearly all on metals, r²SCAN+rVV10's median error is 26% (0.53 eV; always guessing the measured median gives 15%), and it binds too strongly in 21. That misses our mark of 10%.", "A harder search from other starts, begun on another potential, was made for 24 random cases of this sort. It changed none of 31 barriers by over 0.03 eV, and 2 more had a value in only one of the searches. Rearranged structures are only met by chance, and it met one over 0.1 eV below the usual search's lowest in 1 of those cases. In one its lowest site was 1.6 eV (20%) higher.", "In 15 random cases on flat metals, two more layers with a finer k-mesh and more vacuum changed barriers by a mean of 0.01 eV (2% of their mean size) and at most 0.03 eV, and adsorption energies by a mean of 0.04 eV (1% or less of their mean size) and at most 0.14 eV. In 1 case the larger cell gave no barrier. In one more the two cells' lowest sites were unlike structures, 2.8 eV apart.", "In 11 random cases on flat metals, a wider cell changed barriers by a mean of 0.01 eV (3% of their mean size) and at most 0.07 eV, and adsorption energies by a mean of 0.04 eV (1% of their mean size) and at most 0.11 eV. In one more the two cells' lowest sites were unlike structures, 1.1 eV apart."], "meanings": "An adsorption energy is from the clean slab and the free atom, and is negative where the atom binds. A barrier for hopping is the highest saddle on the lowest route that was found from the adatom's lowest site to a copy of it, less that site's energy. A structure counts as rearranged, and not as a site, if an atom of the slab has left its place, or if the adatom lies over 2 Å below where it would touch the slab from above (by covalent radii). In an exchange the adatom takes a surface atom's place, and that atom becomes the adatom. Its barrier also counts from the lowest site.", "doubts": ["Some of these results are doubtful; see the notes after them."], "energies_eV": {"barrier for hopping, in the easiest direction": {"r²SCAN+rVV10": 0.348, "PBEsol": 0.336, "RPBE": 0.257}, "barrier for exchange with a surface atom": {"r²SCAN+rVV10": 0.737, "PBEsol": 0.675, "RPBE": 0.534}, "adsorption energy": {"r²SCAN+rVV10": -5.175, "PBEsol": -6.05, "RPBE": -4.672}, "energy after an exchange, from the adatom's lowest site": {"r²SCAN+rVV10": -1.447}, "adsorption energy in the rearranged structure": {"r²SCAN+rVV10": -5.349}}, "agreement_between_methods": ["The barrier for hopping spans 0.091 eV among these 3 methods, or 29% of their mean size.", "The adsorption energy spans 1.378 eV among these 3 methods, or 26% of their mean size.", "Of the easiest hop and exchange, the easiest hop is lower in r²SCAN+rVV10, PBEsol and RPBE.", "They agree on the sign of each energy that more than one of them gives."], "rates_per_second": {"about": "At 25, 100, 250 and 400 °C, for crossing one copy of that saddle from the site that its barrier counts from, by transition-state theory with no tunnelling or recrossing. Every method takes r²SCAN+rVV10's prefactors, which treat the adatom alone, on a held slab, as a quantum harmonic oscillator. The prefactors haven't been checked against measurements, and an error of 0.1 eV in a barrier changes a rate 49-fold at 25 °C and 5.6-fold at 400 °C.", "hopping, in the easiest direction": {"prefactor": "2.0e12, 2.0e12, 2.0e12, 2.0e12 (from vibrations of 2.8, 3.9 and 5.6 THz at the site, and 4.7 and 6.4 THz across the saddle)", "r²SCAN+rVV10": "2.6e6, 4.0e7, 9.0e8, 5.0e9", "PBEsol": "4.2e6, 5.8e7, 1.2e9, 6.2e9", "RPBE": "9.1e7, 6.8e8, 6.8e9, 2.4e10", "fastest_over_slowest": "35, 17, 7.5, 4.8"}, "exchange with a surface atom": {"prefactor": "2.0e12, 2.0e12, 2.0e12, 2.0e12 (assumed to be that for hopping in the easiest direction, so these rates may be tenfold off or more)", "r²SCAN+rVV10": "7.0e-1, 2.2e2, 1.6e5, 6.1e6", "PBEsol": "7.8e0, 1.5e3, 6.4e5, 1.8e7", "RPBE": "1.9e3, 1.2e5, 1.5e7, 2.0e8", "fastest_over_slowest": "2.7e3, 5.5e2, 90, 33"}}, "routes_in_r²SCAN+rVV10": {"barrier for hopping, in the easiest direction": "Routes of this height span the whole plane. On the corrected potential one of them has 3 moves, of 2.5, 0.6 and 2.5 Å, and advances by (-5.0, 0.0) Å.", "barrier for exchange with a surface atom": "On the corrected potential the Cu atom that is pushed out ends 3.5 Å from where the adatom was."}, "sites_and_saddles_in_r²SCAN+rVV10": {"lowest site": {"nearest_neighbours_A": "1 Zr at 2.24", "height_over_the_clean_slab's_outermost_atom_A": 1.34, "most_displaced_atom_of_the_slab": "Zr, by 0.83 Å", "adatom's_Bader_charge_e": -0.78, "adatom's_Hirshfeld_moment_muB": 0.0, "change_in_the_work_function_eV": 0.06, "atoms_around_the_adatom_A": "Ru 0.00 0.00 0.00; Zr 1.87 -1.08 -0.59; Cu 0.98 0.96 -2.06; Cu -0.34 -1.33 -2.06; Cu -1.58 0.91 -1.94; Zr -0.33 3.07 -1.22; Zr -2.83 -1.25 -1.22; Cu 3.42 0.85 -1.92; Cu 0.97 -3.39 -1.92; Cu -0.34 0.20 -4.01"}, "saddle of the hop": {"energy_over_the_lowest_site_eV": 0.348, "nearest_neighbours_A": "1 Zr at 2.14", "height_over_the_clean_slab's_outermost_atom_A": 1.39, "most_displaced_atom_of_the_slab": "Zr, by 0.78 Å", "adatom's_Bader_charge_e": -0.66, "adatom's_Hirshfeld_moment_muB": 0.0, "change_in_the_work_function_eV": 0.11, "adatom's_rough_share_of_the_motion_along_the_path": 0.92, "atoms_around_the_adatom_A": "Ru 0.00 0.00 0.00; Zr 1.01 -1.79 -0.61; Cu -0.24 0.36 -2.30; Cu 2.20 0.34 -1.85; Cu -1.43 -1.75 -1.84; Zr -1.45 2.50 -1.29; Cu -2.75 0.37 -1.96; Cu 1.03 2.58 -1.95"}, "saddle of the exchange": {"energy_over_the_lowest_site_eV": 0.737, "nearest_neighbours_A": "1 Zr at 2.18", "height_over_the_clean_slab's_outermost_atom_A": 1.35, "most_displaced_atom_of_the_slab": "Cu, by 1.10 Å, with its neighbours 2 Cu at 2.41, 1 Ru at 2.57, 2 Zr at 2.58 Å", "adatom's_Bader_charge_e": -0.66, "adatom's_Hirshfeld_moment_muB": 0.0, "change_in_the_work_function_eV": 0.27, "adatom's_rough_share_of_the_motion_along_the_path": 0.04, "atoms_around_the_adatom_A": "Ru 0.00 0.00 0.00; Zr 1.83 1.05 -0.54; Cu -0.36 1.28 -2.08; Cu 0.93 -0.97 -2.08; Cu -2.07 -1.21 -0.93; Zr -2.89 1.18 -1.45; Zr -0.41 -3.11 -1.45; Cu 0.87 3.33 -1.92; Cu 3.33 -0.93 -1.92; Cu 0.84 0.48 -4.02"}, "end of the exchange": {"energy_over_the_lowest_site_eV": -1.447, "place": "in the place of the atom that it pushed out", "nearest_neighbours_A": "2 Zr at 2.45, 1 Cu at 2.46", "height_over_the_clean_slab's_outermost_atom_A": -0.42, "most_displaced_atom_of_the_slab": "Cu, by 2.57 Å, with its neighbours 2 Cu at 2.41, 1 Ru at 2.46, 1 Zr at 2.86, 2 Zr at 3.19 Å", "adatom's_Bader_charge_e": -0.72, "adatom's_Hirshfeld_moment_muB": 0.09, "cell's_moment_muB": 0.43, "change_in_the_work_function_eV": 0.21, "atoms_around_the_adatom_A": "Ru 0.00 0.00 0.00; Zr 1.19 -2.07 0.54; Zr -1.20 2.06 0.54; Cu -1.52 -0.88 1.72; Cu 1.30 2.23 -0.18; Cu 2.58 0.01 -0.18; Cu 1.25 -0.74 -2.16; Cu -0.02 1.46 -2.16; Cu -1.32 -2.28 -0.23; Cu -2.63 -0.01 -0.23; Cu -1.27 -0.73 -2.21; Cu 0.01 -2.90 -2.19; Cu -2.51 1.46 -2.19; Cu 2.52 1.46 -2.17"}, "other site 1": {"energy_over_the_lowest_site_eV": 0.024, "nearest_neighbours_A": "1 Zr at 2.25", "height_over_the_clean_slab's_outermost_atom_A": 1.29, "most_displaced_atom_of_the_slab": "Zr, by 0.84 Å", "adatom's_Bader_charge_e": -0.81, "adatom's_Hirshfeld_moment_muB": 0.0, "change_in_the_work_function_eV": 0.13, "atoms_around_the_adatom_A": "Ru 0.00 0.00 0.00; Zr 0.00 -2.19 -0.54; Cu -1.35 -0.44 -2.03; Cu 1.35 -0.44 -2.02; Cu 0.00 1.82 -1.91; Zr -2.50 1.76 -1.16; Zr 2.50 1.76 -1.16; Cu -2.46 -2.59 -1.86; Cu 2.46 -2.59 -1.86; Cu 0.00 -1.13 -3.93"}, "rearranged structure": {"energy_over_the_lowest_site_eV": -0.175, "nearest_neighbours_A": "1 Zr at 2.16", "height_over_the_clean_slab's_outermost_atom_A": -0.37, "most_displaced_atom_of_the_slab": "Zr, by 1.87 Å, with its neighbours 1 Ru at 2.16 Å", "adatom's_Bader_charge_e": -0.58, "adatom's_Hirshfeld_moment_muB": 0.0, "change_in_the_work_function_eV": -0.42, "atoms_around_the_adatom_A": "Ru 0.00 0.00 0.00; Zr 1.14 -0.66 1.71; Cu -1.23 2.16 -0.20; Cu -2.49 -0.01 -0.20; Cu 1.26 2.16 -0.15; Cu -1.24 -2.17 -0.15; Cu 2.59 0.05 -0.29; Cu 1.25 -2.27 -0.29; Cu 0.03 1.44 -2.26; Cu -1.23 -0.75 -2.26; Cu 1.28 -0.74 -2.27; Cu -2.49 1.44 -2.27; Cu 2.53 1.46 -2.28; Cu 0.00 -2.92 -2.28"}}, "in_the_other_searches": {"RPBE": {"lowest site": {"nearest_neighbours_A": "1 Zr at 2.21", "size_of_the_adatom's_moment_muB": 0.0}, "saddle of the easiest hop": {"nearest_neighbours_A": "1 Zr at 2.15", "size_of_the_adatom's_moment_muB": 0.0}}}, "clean_surface": {"work_function_eV": {"r²SCAN+rVV10": 3.4, "PBEsol": 3.5, "RPBE": 3.42}, "top_layer's_d_band_centre_from_the_Fermi_level_eV": {"r²SCAN+rVV10": {"Cu": -3.36, "Zr": 0.28}}}, "free_atom": {"moment_muB": {"r²SCAN+rVV10": 4.0, "PBEsol": 4.0, "RPBE": 4.0}}, "notes_on_the_results": {"doubts": ["The search met a structure in which the atom has gone beneath the surface, or displaced or reacted with its atoms, and which is 0.17 eV lower in r²SCAN+rVV10 and 0.17 eV lower in RPBE. So any barriers are those of a metastable adatom, and the barrier to that structure, which wasn't calculated, may be lower."]}, "run_times": ["r²SCAN+rVV10 relaxation of a bulk metal in the DFT code (1 atoms): 8 s on 8 vCPUs (AMD EPYC).", "r²SCAN+rVV10 relaxation of a clean slab (64 atoms): 324 s on 16 vCPUs (AMD EPYC).", "search for sites and paths on the learned potential PET-MAD-S v1.6.0 (65 atoms): 396 s on 8 vCPUs (AMD EPYC).", "r²SCAN+rVV10 single points that steer the search in the DFT code, 10 runs (65 atoms): 87 to 418 s each on 16 vCPUs (AMD EPYC, AMD EPYC 9755, Intel Xeon).", "search for sites and paths on the learned potential PET-MAD-S v1.6.0, corrected to the DFT points so far, 9 runs (65 atoms): 220 to 710 s each on 8 vCPUs (AMD EPYC, Intel Xeon).", "r²SCAN+rVV10 points that settle a minimum, and its search for lower states, in the DFT code, 5 runs (65 atoms): 538 to 1,051 s each on 16 vCPUs (AMD EPYC, AMD EPYC 9R45, Intel Xeon, Intel Xeon 6975P-C).", "r²SCAN+rVV10 points that settle a saddle, and its search for lower states, in the DFT code, 3 runs (65 atoms): 599 to 1,373 s each on 16 vCPUs (AMD EPYC, Intel Xeon 6975P-C).", "r²SCAN+rVV10 single point of a clean slab, with the search for lower states, in the DFT code (64 atoms): 761 s on 16 vCPUs (AMD EPYC).", "r²SCAN+rVV10 states of a free atom in the DFT code (1 atoms): 40 s on 8 vCPUs (AMD EPYC).", "r²SCAN+rVV10 single points for the adatom's vibrations in the DFT code, 2 runs (65 atoms): 199 to 295 s each on 16 vCPUs (AMD EPYC, Intel Xeon 6975P-C).", "PBEsol relaxation of a bulk metal in the DFT code (1 atoms): 7 s on 8 vCPUs (AMD EPYC).", "PBEsol relaxation of a clean slab, 2 runs (64 atoms): 36 to 222 s each on 16 vCPUs (Intel Xeon).", "PBEsol single point of a clean slab, with the search for lower states, in the DFT code (64 atoms): 152 s on 16 vCPUs (AMD EPYC).", "PBEsol states of a free atom in the DFT code (1 atoms): 14 s on 8 vCPUs (AMD EPYC).", "PBEsol points that settle a minimum, and its search for lower states, in the DFT code, 2 runs (65 atoms): 421 to 513 s each on 16 vCPUs (Intel Xeon, Intel Xeon 6975P-C).", "PBEsol points that settle a saddle, and its search for lower states, in the DFT code, 2 runs (65 atoms): 425 to 519 s each on 16 vCPUs (Intel Xeon, Intel Xeon 6975P-C).", "RPBE relaxation of a bulk metal in the DFT code (1 atoms): 6 s on 8 vCPUs (AMD EPYC).", "RPBE relaxation of a clean slab, 2 runs (64 atoms): 30 to 284 s each on 16 vCPUs (AMD EPYC, Intel Xeon).", "RPBE single point of a clean slab, with the search for lower states, in the DFT code (64 atoms): 217 s on 16 vCPUs (AMD EPYC).", "RPBE states of a free atom in the DFT code (1 atoms): 16 s on 8 vCPUs (AMD EPYC).", "RPBE points that settle a minimum, and its search for lower states, in the DFT code, 2 runs (65 atoms): 462 to 820 s each on 16 vCPUs (Intel Xeon, Intel Xeon 6975P-C).", "RPBE points that settle a saddle, and its search for lower states, in the DFT code, 2 runs (65 atoms): 417 to 552 s each on 16 vCPUs (AMD EPYC, Intel Xeon).", "RPBE single points that steer the search in the DFT code, 5 runs (65 atoms): 10 to 25 s each on one H100.", "RPBE points that settle a minimum, and its search for lower states, in the DFT code, 2 runs (65 atoms): 27 to 31 s each on one H100.", "RPBE points that settle a saddle, and its search for lower states, in the DFT code, 2 runs (65 atoms): 37 to 42 s each on one H100."]}